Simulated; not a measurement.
{"formula": "GaIrS3", "space_group": "P2_1/m", "property": "phonon spectrum", "method": {"name": "harmonic phonons by finite displacements in r²SCAN+rVV10", "program": "The DFT code for the forces and phonopy 4.13 for the interpolation, with our own scripts for the force constants and sums", "known_error": "In our tests of r²SCAN on insulators without moments, the highest optical frequency at Γ, without any longitudinal shift, was typically 1.3% from the measured one (91 crystals) and the entropy at 298 K 1.2% (62), with nine in ten within about 6 and 4%, but one soft polar mode was 30% too low."}, "notes": ["The force constants are from frozen waves at 8 distinct wavevectors, on a superlattice that is at least 7 Å across.", "The LO–TO splitting is from Born charges and ε∞ found by perturbation theory with r²SCAN.", "The optical frequencies at Γ are without the shift of the longitudinal modes.", "The sums over the modes are given whether or not the crystal survives to each temperature, and leave out anharmonicity and thermal expansion.", "An instability between the calculated wavevectors could be missed, as could a weak one to a uniform strain.", "The Debye temperature is that of a Debye spectrum with the same mean frequency, and can lie far from the usual one, which rests on the sound waves.", "The dispersion's lines are in the reciprocal axes of the conventional cell, and run from Γ up to the wave that doubles the primitive cell. A point with * is interpolated, which is least sure for the lowest branches, and can make a real mode imaginary. At ζ = 0 the longitudinal modes have their shift for that direction. On a superlattice under 10 Å across, a low mode with * can be off by half or more, as one was in our test of HfVGe.", "Wavevectors q are in the reciprocal axes of the conventional cell.", "The values leave out spin–orbit coupling.", "The remaining notes are on the crystal's structure and ground state.", "The gap in r²SCAN+rVV10 is typically 20 to 30% too narrow, by our tests."], "caution": "Some of these results are doubtful; see the notes after them.", "values": {"has_imaginary_modes": false, "highest_frequency_cm-1": 435, "optical_frequencies_at_gamma_cm-1": [43, 60, 85, 104, 107, 113, 126, 155, 181, 246, 263, 293, 298, 298, 300, 311, 315, 317, 321, 329, 334, 336, 338, 365, 366, 422, 424], "highest_longitudinal_frequency_at_gamma_cm-1": 435, "frequencies_at_zone_boundary_cm-1": {"q = (0, 0, 1/2)": [16, 23, 33, 36, 56, 85, 105, 108, 113, 125, 167, 180, 251, 259, 292, 298, 300, 301, 314, 315, 321, 323, 326, 329, 336, 337, 366, 369, 420, 426], "q = (1/2, 0, 1/2)": [38, 50, 53, 82, 82, 97, 103, 110, 114, 136, 149, 169, 234, 254, 286, 292, 297, 303, 309, 310, 317, 317, 330, 337, 337, 339, 363, 384, 421, 432], "q = (1/2, 0, 0)": [42, 55, 58, 73, 80, 97, 103, 113, 119, 135, 150, 167, 247, 252, 285, 296, 297, 303, 310, 312, 312, 315, 330, 335, 337, 338, 363, 387, 422, 431], "q = (0, 1/2, 1/2)": [81, 81, 129, 129, 137, 137, 149, 149, 161, 161, 190, 190, 239, 239, 271, 271, 299, 299, 309, 309, 319, 319, 335, 335, 357, 357, 373, 373, 422, 422], "q = (0, 1/2, 0)": [82, 82, 129, 129, 137, 137, 149, 149, 162, 162, 190, 190, 239, 239, 271, 271, 299, 299, 312, 312, 318, 318, 335, 335, 354, 354, 374, 374, 422, 422], "q = (1/2, 1/2, 0)": [85, 85, 104, 104, 131, 131, 142, 142, 180, 180, 185, 185, 259, 259, 269, 269, 297, 297, 310, 310, 324, 324, 330, 330, 362, 362, 381, 381, 412, 412], "q = (1/2, 1/2, 1/2)": [86, 86, 103, 103, 130, 130, 143, 143, 180, 180, 185, 185, 259, 259, 270, 270, 299, 299, 310, 310, 325, 325, 331, 331, 358, 358, 382, 382, 412, 412]}, "dispersion_cm-1": {"(ζ, 0, 0)": {"ζ = 0": [0, 0, 0, 43, 60, 85, 104, 107, 113, 126, 171, 181, 246, 263, 295, 297, 298, 300, 311, 315, 318, 321, 334, 334, 336, 338, 366, 366, 422, 435], "ζ = 1/4*": [25, 36, 52, 70, 75, 84, 100, 102, 110, 126, 171, 178, 244, 258, 290, 296, 298, 301, 313, 313, 318, 318, 323, 336, 338, 339, 362, 379, 422, 433], "ζ = 1/2": [42, 55, 58, 73, 80, 97, 103, 113, 119, 135, 150, 167, 247, 252, 285, 296, 297, 303, 310, 312, 312, 315, 330, 335, 337, 338, 363, 387, 422, 431]}, "(0, ζ, 0)": {"ζ = 0": [0, 0, 0, 43, 60, 85, 104, 111, 113, 126, 155, 181, 246, 263, 293, 298, 298, 300, 311, 315, 317, 322, 329, 334, 338, 350, 365, 366, 422, 424], "ζ = 1/4*": [54, 76, 82, 100, 101, 121, 131, 133, 150, 156, 174, 177, 245, 253, 274, 286, 296, 301, 309, 310, 323, 328, 329, 333, 350, 354, 367, 369, 419, 421], "ζ = 1/2": [82, 82, 129, 129, 137, 137, 149, 149, 162, 162, 190, 190, 239, 239, 271, 271, 299, 299, 312, 312, 318, 318, 335, 335, 354, 354, 374, 374, 422, 422]}, "(0, 0, ζ)": {"ζ = 0": [0, 0, 0, 43, 60, 89, 104, 107, 113, 126, 166, 181, 246, 263, 297, 297, 298, 300, 311, 315, 319, 321, 329, 334, 336, 338, 366, 366, 422, 424], "ζ = 1/4*": [11, 14, 22, 41, 58, 87, 105, 107, 113, 125, 166, 181, 248, 261, 294, 297, 300, 300, 312, 315, 321, 321, 327, 332, 336, 338, 366, 368, 421, 425], "ζ = 1/2": [16, 23, 33, 36, 56, 85, 105, 108, 113, 125, 167, 180, 251, 259, 292, 298, 300, 301, 314, 315, 321, 323, 326, 329, 336, 337, 366, 369, 420, 426]}}, "density_of_states": {"bin_width_cm-1": 25, "percent_of_modes": [0, 2, 4, 7, 8, 8, 7, 4, 0, 3, 6, 8, 15, 10, 8, 3, 6, 1]}, "mean_frequency_cm-1": 244, "mean_frequency_by_element_cm-1": {"Ga": 171, "Ir": 155, "S": 297}, "debye_temperature_of_the_mean_frequency_K": 467, "widest_gap_cm-1": 44, "branch_groups": [{"branches": 12, "range_cm-1": [0, 190], "kinetic_energy_percent": {"Ir": 41, "Ga": 38, "S": 21}}, {"branches": 16, "range_cm-1": [234, 387], "kinetic_energy_percent": {"S": 87}}, {"branches": 2, "range_cm-1": [411, 435], "kinetic_energy_percent": {"S": 78, "Ga": 22}}], "zero_point_energy_meV_per_atom": 45.3, "vibrational_free_energy_meV_per_atom": {"50 K": 45, "100 K": 42, "200 K": 29, "298 K": 7, "600 K": -103, "1000 K": -307}, "vibrational_entropy_J_per_K_mol_atoms": {"50 K": 2.3, "100 K": 7.4, "200 K": 18.0, "298 K": 26.2, "600 K": 42.4, "1000 K": 54.9}, "isochoric_heat_capacity_J_per_K_mol_atoms": {"50 K": 4.5, "100 K": 11.0, "200 K": 19.0, "298 K": 21.9, "600 K": 24.1, "1000 K": 24.6}, "isochoric_specific_heat_at_298_K_J_per_g_K": 0.305, "mean_on_site_force_constant_N_per_m": {"Ga": 168, "Ir": 341, "S": 181}, "rms_displacement_along_one_axis_at_298_K_Å": {"Ga": 0.1, "Ir": 0.068, "S": 0.084}, "rms_displacement_along_one_axis_at_0_K_Å": {"Ga": 0.045, "Ir": 0.028, "S": 0.047}, "rms_displacement_by_axis_at_298_K_Å": {"Ga": {"a": 0.078, "b": 0.086, "c": 0.129}, "Ir": {"a": 0.065, "b": 0.061, "c": 0.076}, "S": {"a": 0.083, "b": 0.078, "c": 0.091}}}, "structure": {"cell": {"a": 6.079, "b": 3.608, "c": 9.215, "beta": 97.86}, "sites": [["Ga", "2e", 0.0214, 0.25, 0.2552], ["Ir", "2e", 0.4586, 0.25, 0.8302], ["S", "2e", 0.146, 0.25, 0.6498], ["S", "2e", 0.3902, 0.25, 0.2928], ["S", "2e", 0.7091, 0.25, 0.0559]], "relaxed_in": "r²SCAN+rVV10", "starting_structure": "a calculated one from the Alexandria database"}, "ground_state": {"method": "r²SCAN+rVV10", "program": "dft", "energy_above_hull_meV_per_atom": 90, "magnetic_order": "none"}, "notes_on_the_results": {"notes": ["The zone's boundary is listed only where a wave doubles the cell. The softest mode there has 54% of its kinetic energy on Ir, 27% on S and 19% on Ga, and moves the atoms mostly along b.", "The displacements are rough, since they rest on long waves that slide layers, chains or molecules past one another."]}, "run_times": {"this_property": ["r²SCAN+rVV10 single point (10 atoms, 144 k-points): 15 s on 4 vCPUs (AMD EPYC).", "r²SCAN+rVV10 single point, 82 runs: from 5 s (10 atoms, 144 k-points) to 21 s (20 atoms, 72 k-points) on 16 vCPUs (AMD EPYC), summing to 19 min.", "r²SCAN DFPT permittivity and Born charges with their ground state (10 atoms, 120 k-points, further k-points of its own for the field's response): 35 s on 16 vCPUs (AMD EPYC).", "phonopy, phonon spectrum and thermal properties from given force constants (10 atoms): 3 s on 4 vCPUs (AMD EPYC).", "phonopy, phonon density of states from given force constants (10 atoms): 3 s on 4 vCPUs (AMD EPYC).", "phonopy, phonon dispersion from given force constants (10 atoms): 2 s on 4 vCPUs (AMD EPYC).", "Together these used 5.3 vCPU-hours."]}}